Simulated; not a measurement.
{"formula": "Co4NiRh2Pt2", "space_group": "C2/m", "property": "Bader charges", "method": {"name": "r²SCAN, with Bader's analysis of the density", "program": "our DFT code", "known_error": "In our tests on over 100 crystals, our DFT code's and VASP's mean charges of an element differed by 0.01 e in the median, and by about 0.3 e at most, in perchlorates, where our DFT code's match a calculation with all the electrons."}, "notes": ["A Bader charge is not an oxidation state: in a salt it's usually smaller, and in an alloy it also counts how the atoms share the space.", "Our own script averages the atoms' charges, and gives any maximum of the density on a bond between two like atoms of a non-metal or metalloid to those atoms.", "Electrons between the atoms, as in an electride, count as an atom's unless the density has a maximum there.", "The values leave out spin–orbit coupling.", "The remaining notes are on the crystal's structure and ground state.", "r²SCAN puts the magnetic metals Cr, Fe and Co too low in energy beside many of their compounds, so one that has been made can seem unstable, most of all where that element is among its competing phases.", "The magnetic orders were compared without spin–orbit coupling, which is strong on Rh, and can change which is lowest.", "r²SCAN can give a metal moments that are too large, or that the real one lacks, and can choose the wrong order."], "structure": {"cell": {"a": 11.194, "b": 3.663, "c": 5.902, "beta": 108.39}, "sites": [["Co", "4i", 0.2234, 0, 0.3452], ["Co", "4i", 0.4416, 0, 0.6619], ["Ni", "2a", 0, 0, 0], ["Rh", "4i", 0.1114, 0, 0.654], ["Pt", "4i", 0.3404, 0, 0.9923]], "relaxed_in": "r²SCAN", "starting_structure": "a calculated one from the Alexandria database"}, "values": {"mean_charges_e": {"Co": 0.37, "Ni": 0.21, "Rh": -0.25, "Pt": -0.59}, "mean_basin_volumes_Å3": {"Co": 10.4, "Ni": 10.6, "Rh": 14.5, "Pt": 16.7}}, "ground_state": {"method": "r²SCAN", "program": "our DFT code", "energy_above_hull_meV_per_atom": 47, "magnetic_order": "ferromagnetic"}, "run_times": {"this_property": ["Our DFT code, r²SCAN single point with Bader charges (9 atoms, 784 k-points, spin-polarised): 98 s on 16 vCPUs (AMD EPYC)."]}}